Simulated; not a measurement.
{"formula": "Cs3KMg2Cl8", "space_group": "P-3m1", "property": "refractive index and optical absorption", "method": {"name": "r²SCAN+rVV10 by independent particles, moved to HSE06's gap, without excitons, local fields, phonons or spin–orbit coupling", "program": "dft", "known_error": "In our tests on 54 crystals with direct gaps over 1.2 eV, it missed the refractive index measured below the gap by 3% on average, while Abbe numbers were about a quarter too high, and absorption near the edge was often only half the measured."}, "notes": ["The onsets rest on HSE06's gap, which is too narrow in such halides, and leave out excitons, which lower a real edge and so take back part of that error. In our tests on five, that gap lay from 1.5 eV under the measured edge of absorption to 0.3 above it.", "The remaining notes are on the crystal's structure and ground state.", "The gap of a halide in r²SCAN+rVV10 is typically 25 to 35% too narrow, by our tests."], "values": {"refractive_index_at_long_wavelengths": 1.58, "electronic_permittivity": 2.49, "refractive_index_at_589_nm": 1.6, "refractive_index_at_589_nm_by_polarisation": {"across c": 1.59, "along c": 1.61}, "birefringence_at_long_wavelengths": 0.021, "birefringence_at_589_nm": 0.023, "abbe_number": 50, "onset_of_direct_absorption_at_1_per_μm_eV": 6.5, "onset_above_band_gap_eV": 0.07, "onset_of_direct_absorption_at_10_per_μm_eV": 7.54, "direct_absorption_at_589_nm_per_μm": 0, "efficiency_of_an_ideal_solar_cell_0.5_μm_thick_by_direct_absorption_percent": 0.0}, "structure": {"cell": {"a": 7.461, "c": 9.711}, "sites": [["Cs", "1a", 0, 0, 0], ["Cs", "2d", "1/3", "2/3", 0.3779], ["K", "1b", 0, 0, 0.5], ["Mg", "2d", "1/3", "2/3", 0.8051], ["Cl", "2d", "1/3", "2/3", 0.0399], ["Cl", "6i", 0.1708, 0.8292, 0.7005]], "relaxed_in": "r²SCAN+rVV10", "starting_structure": "a calculated one from the Alexandria database"}, "ground_state": {"method": "r²SCAN+rVV10", "program": "dft", "energy_above_hull_meV_per_atom": 62, "magnetic_order": "none"}, "notes_on_the_results": {"notes": ["Every transition is moved up by 0.73 eV, which makes the least direct gap 6.43 eV, as in HSE06. That is also its band gap.", "The transition across r²SCAN+rVV10's least direct gap, at Γ, is allowed: its Kane energy 2|p|²/m is 1.99 eV, as a mean over polarisations (3.0 across c and 0.00 along c). That is summed over the 2 transitions within about 0.03 eV of the lowest.", "Some polarisation reaches 1 per μm at 6.46 eV, and at 6.91 eV all of them do, a spread of 0.45 eV. By axis, it is first reached at 6.46 eV across c and 6.91 eV along c.", "Up to 13 eV, the mean ε₂, smoothed by 0.1 eV, has peaks of 3.7 at 8.9 eV and 2.9 at 11.2 eV."]}, "run_times": {"this_property": ["HSE06 single point with band energies (14 atoms, 18 k-points, bands at 2 k-points): 29 s on 16 vCPUs (Intel Xeon).", "r²SCAN+rVV10 single point with independent-particle optics (14 atoms, 36 k-points, 144 bands, k·p interpolation between the k-points): 1.8 min on 4 vCPUs (Intel Xeon).", "r²SCAN+rVV10 single point with independent-particle optics (14 atoms, 36 k-points, 1 k-point for the optics, 50 empty bands): 41 s on 4 vCPUs (Intel Xeon).", "Together these used 18 vCPU-minutes."]}}